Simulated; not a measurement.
{"formula": "Sr2CrO4", "space_group": "Pnma", "property": "magnetic ground state among collinear orders", "method": {"name": "r²SCAN+U (U = 1 eV on Cr)", "program": "dft", "known_error": "On oxides and halides with a U in our tests, it told rightly whether a magnet has a net moment or is an antiferromagnet in 158 of 184, missed measured ordered moments by 0.3 μB on average, and gave an order to 10 of 11 that really have none. Its competing phases and elements may have used any of our builds. Put on one zero, their energies agreed within 0.13 meV per atom in nine of ten, but about one magnetic run in fifty ended in another state."}, "notes": ["The moments are spins alone, and a site's is that within a sphere whose radius is about 0.4 of its atom's shortest bond.", "In our tests on oxides, the gap in r²SCAN with a U missed measured ones by 0.5 eV on average, and was about as often too wide as too narrow."], "caution": "Some of these results are doubtful; see the notes after them.", "structure": {"cell": {"a": 7.212, "b": 5.728, "c": 10.095}, "sites": [["Sr", "4c", 0.0032, 0.25, 0.1977], ["Sr", "4c", 0.3578, 0.25, 0.9385], ["Cr", "4c", 0.2885, 0.25, 0.5788], ["O", "4c", 0.029, 0.25, 0.9306], ["O", "4c", 0.1799, 0.25, 0.4189], ["O", "8d", 0.1932, 0.501, 0.6525]], "relaxed_in": "r²SCAN+U (U = 1 eV on Cr)", "starting_structure": "a guess, made by putting other elements into another crystal's structure, and relaxing or resizing it with learned potentials"}, "values": {"magnetic_order": "ferromagnetic", "kind_of_order_is_decided_in_this_method": false, "net_moment_μB_per_formula_unit": 2.0, "magnetisation_T": 0.22, "site_moments_μB": {"Cr": 1.47}, "list_of_orders": [{"order": "spins opposed in all of the Cr–Cr pairs at 4.48 Å, half at 4.99 Å and none at 5.73 Å", "energy_meV_per_magnetic_atom": -0.5}, {"order": "spins opposed in half of the Cr–Cr pairs at 4.48 Å, half at 4.99 Å and all at 5.73 Å", "energy_meV_per_magnetic_atom": -0.1}, {"order": "spins opposed in half of the Cr–Cr pairs at 4.48 Å, all at 4.99 Å and all at 5.73 Å", "energy_meV_per_magnetic_atom": -0.1}, {"order": "parallel spins", "energy_meV_per_magnetic_atom": 0}]}, "ground_state": {"method": "r²SCAN+U", "program": "dft", "energy_above_hull_meV_per_atom": 27}, "notes_on_the_results": {"notes": ["By their coarse meshes of k-points, the list's energies can be several meV off.", "The lowest orders that were compared lie within 1 meV per magnetic atom of each other, so in this method the crystal would order only below about 10 K, if at all, unless other pairs of spins couple more strongly.", "The crystal lies 27 meV per atom above another structure of this formula, a measured one (COD 1539958) in space group Pna2_1.", "The magnetic order is undecided, since the lowest states are too close to rank with confidence. One of them has opposed spins and no net moment, and the values are for another.", "No state is clearly lower than this one, of those found from 11 collinear starts. The list's distances and energies, per Cr, are from rougher runs with fewer k-points, on the structure relaxed from parallel spins. With the full k-points, and relaxed only where that promised a gain, the best other state lies 0.5 meV per Cr lower. That is so slight that parallel spins are shown by convention. The gap depends on the order: in r²SCAN+U and on the same k-points, another state, with opposed spins and no net moment, has a gap that is 0.19 eV wider. In the rougher runs, an opposed order at −0.1 meV per Cr has a gap in r²SCAN+U that is 0.34 eV wider than parallel spins'. The list leaves out further states, from 0.0 up.", "The electrons with a U may settle in several states, and this is the lowest that a search found in this cell."]}}